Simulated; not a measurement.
{"formula": "Ca3BCNCl2", "space_group": "Pnma", "property": "Bader charges", "method": {"name": "r²SCAN, with Bader's analysis of the density", "program": "our DFT code", "known_error": "In our tests on over 100 crystals, our DFT code's and VASP's mean charges of an element differed by 0.01 e in the median, and by about 0.3 e at most, in perchlorates, where our DFT code's match a calculation with all the electrons."}, "notes": ["A Bader charge is not an oxidation state: in a salt it's usually smaller, and in an alloy it also counts how the atoms share the space.", "Our own script averages the atoms' charges, and gives any maximum of the density on a bond between two like atoms of a non-metal or metalloid to those atoms.", "The remaining notes are on the crystal's structure and ground state.", "The gap in r²SCAN is typically 20 to 30% too narrow, by our tests."], "structure": {"cell": {"a": 13.956, "b": 3.831, "c": 11.129}, "sites": [["Ca", "4c", 0.0978, 0.25, 0.1422], ["Ca", "4c", 0.3087, 0.25, 0.2968], ["Ca", "4c", 0.3647, 0.25, 0.9305], ["B", "4c", 0.2577, 0.25, 0.5972], ["C", "4c", 0.2981, 0.25, 0.7167], ["N", "4c", 0.2259, 0.25, 0.4825], ["Cl", "4c", 0.0593, 0.25, 0.8952], ["Cl", "4c", 0.4864, 0.25, 0.1404]], "relaxed_in": "r²SCAN", "starting_structure": "a calculated one from the Materials Project"}, "values": {"mean_charges_e": {"Ca": 1.52, "B": 1.87, "C": -2.56, "N": -2.17, "Cl": -0.85}, "mean_basin_volumes_Å3": {"Ca": 13.2, "B": 5.0, "C": 24.0, "N": 21.6, "Cl": 29.2}}, "ground_state": {"method": "r²SCAN", "program": "our DFT code", "energy_above_hull_meV_per_atom": 0, "magnetic_order": "none"}, "run_times": {"this_property": ["Our DFT code, r²SCAN single point with Bader charges (32 atoms, 72 k-points): 18 s on 16 vCPUs (AMD EPYC)."]}}